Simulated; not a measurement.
{"formula": "SrMg6In6", "space_group": "Immm", "property": "electric field gradients and quadrupole couplings", "method": {"name": "r²SCAN", "program": "dft", "known_error": "In our tests on 74 crystals, 83 quadrupole couplings of various elements lay typically 10% from the measured ones, and within 25% four times in five, though small ones can be far off."}, "notes": ["The gradients are for atoms at rest. Vzz is the tensor's principal value of largest size. A coupling is the size of eQVzz/h, for the isotope's tabulated quadrupole moment Q (Stone, IAEA, INDC(NDS)-0833, 2021). A site's number counts its element's sites in the structure's order.", "Spin–orbit coupling is left out, which can move the gradients at and beside In. In our tests it moved some heavy elements' by next to nothing, and Bi's in Bi₂Se₃ by over half."], "caution": "Some of these results are doubtful; see the notes after them.", "values": {"sites": {"Sr": {"Vzz_1e21_V_per_m2": -1.44, "asymmetry": 0.75, "isotope": "87Sr", "quadrupole_coupling_size_MHz": 10.6, "highest_NQR_line_MHz": 1.69}, "Mg1": {"Vzz_1e21_V_per_m2": 0.28, "asymmetry": 0.92, "isotope": "25Mg", "quadrupole_coupling_size_MHz": 1.37, "highest_NQR_line_MHz": 0.366}, "Mg2": {"Vzz_1e21_V_per_m2": -0.39, "asymmetry": 0.65, "isotope": "25Mg", "quadrupole_coupling_size_MHz": 1.88, "highest_NQR_line_MHz": 0.527}, "In1": {"Vzz_1e21_V_per_m2": -9.61, "asymmetry": 0.27, "Vzz_axis": "along b (towards a neighbouring In)", "isotope": "115In", "quadrupole_coupling_size_MHz": 179, "highest_NQR_line_MHz": 29.7}, "In2": {"Vzz_1e21_V_per_m2": -15.5, "asymmetry": 0.79, "Vzz_axis": "along b", "isotope": "115In", "quadrupole_coupling_size_MHz": 289, "highest_NQR_line_MHz": 45.7}, "In3": {"Vzz_1e21_V_per_m2": 12.0, "asymmetry": 0.9, "Vzz_axis": "along c", "isotope": "115In", "quadrupole_coupling_size_MHz": 225, "highest_NQR_line_MHz": 34.9}}}, "structure": {"cell": {"a": 6.189, "b": 9.846, "c": 10.478}, "sites": [["Sr", "2a", 0, 0, 0], ["Mg", "4h", 0, 0.2609, 0.5], ["Mg", "8k", 0.25, 0.25, 0.25], ["In", "4g", 0, 0.3508, 0], ["In", "4i", 0, 0, 0.3462], ["In", "4j", 0.5, 0, 0.1827]], "relaxed_in": "r²SCAN", "starting_structure": "a calculated one from the Alexandria database"}, "ground_state": {"method": "r²SCAN", "program": "dft", "energy_above_hull_meV_per_atom": 23, "magnetic_order": "none"}, "notes_on_the_results": {"notes": ["By Löwdin's projections, In1's p orbital along the axis of Vzz holds 0.90 electrons, and the two across it 0.84 each on average; In2's p orbital along the axis of Vzz holds 1.19 electrons, and the two across it 0.70 each on average; In3's p orbital along the axis of Vzz holds 0.73 electrons, and the two across it 1.06 each on average. These counts move charge from anions to cations, so they compare only between sites with like neighbours, and to about 0.03 electron. In our tests such counts followed large changes of a gradient, but not always those of about 10%.", "At Sr, Mg1 and Mg2, a coarser mesh of k-points may change the gradient by up to a quarter, or by 0.04 × 10²¹ V/m² where it is small.", "Where the asymmetry is near 1, Vzz's sign and axis say little."]}, "run_times": {"this_property": ["r²SCAN single point with electric field gradients, 2 runs (13 atoms): 11 s (288 k-points) and 15 s (576 k-points) on 16 vCPUs (AMD EPYC).", "r²SCAN single point (13 atoms, 288 k-points): 14 s on 16 vCPUs (AMD EPYC).", "Together these used 11 vCPU-minutes."]}}